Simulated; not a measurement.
{"formula": "AgCoF3", "space_group": "R-3c", "property": "refractive index and optical absorption", "method": {"name": "r²SCAN+U by independent particles, moved to HSE06's gap, without excitons, local fields, phonons or spin–orbit coupling", "program": "dft", "known_error": "We have no test on magnets, and in our tests on 54 other crystals with direct gaps over 1.2 eV, it missed the refractive index measured below the gap by 3% on average."}, "notes": ["In a magnet one shift for all transitions is crude, and those within an ion's own shell, which colour many such crystals, are missing.", "The onsets share the error of HSE06's gap. In our tests on 44 magnetic insulators of 3d metals, HSE06 missed the measured gap, mostly an edge of absorption, by 0.7 eV on average, and was usually too wide.", "The remaining notes are on the crystal's structure and ground state.", "In our tests on five chlorides and bromides, the gap in r²SCAN with a U was up to 1.5 eV too narrow. We have tested no fluoride, whose gap may be several eV too narrow.", "r²SCAN+U can choose the wrong magnetic order, or give one to a crystal that really has none."], "values": {"refractive_index_at_long_wavelengths": 1.68, "electronic_permittivity": 2.81, "refractive_index_at_589_nm": 1.7, "birefringence_at_long_wavelengths": 0.001, "birefringence_at_589_nm": 0.001, "abbe_number": 42, "onset_of_direct_absorption_at_1_per_μm_eV": 4.07, "onset_above_band_gap_eV": 1.04, "onset_of_direct_absorption_at_10_per_μm_eV": 5.49, "direct_absorption_at_589_nm_per_μm": 0, "efficiency_of_an_ideal_solar_cell_0.5_μm_thick_by_direct_absorption_percent": 0.2}, "structure": {"cell": {"a": 5.689, "c": 13.441}, "sites": [["Ag", "6a", 0, 0, 0.25], ["Co", "6b", 0, 0, 0], ["F", "18e", 0.4185, 0, 0.25]], "relaxed_in": "r²SCAN+U (U = 2.3 eV on Co)", "starting_structure": "a calculated one from the Alexandria database"}, "ground_state": {"method": "r²SCAN+U", "program": "dft", "energy_above_hull_meV_per_atom": 0, "magnetic_order": "antiferromagnetic"}, "notes_on_the_results": {"notes": ["Every transition is moved up by 0.97 eV, which makes the least direct gap 3.08 eV, as in HSE06. The band gap in HSE06 is 3.03 eV, and without phonons nothing is absorbed between the two.", "The transition across r²SCAN+U's least direct gap, at Γ, is forbidden or nearly so: its Kane energy 2|p|²/m is under 0.01 eV. The first transition at that point whose mean Kane energy is 1 eV or more lies 2.92 eV higher.", "Direct absorption that is under 1 per μm, but can still matter in a thick piece, begins at the least direct gap of 3.08 eV.", "Some polarisation reaches 1 per μm at 3.97 eV, and at 4.23 eV all of them do, a spread of 0.26 eV. By axis, it is first reached at 3.97 eV across c and 4.23 eV along c.", "Up to 10 eV, the mean ε₂, smoothed, has a peak of 2.5 at 7.5 eV.", "Sunlight (AM1.5G) offers 1.7 mA/cm² above the band gap of 3.03 eV, of which a film 500 nm thick on a mirror, with no reflection at its front, absorbs 0.1. With only the radiative loss of a perfect absorber with that gap, a film's efficiency would be 0.2%."]}, "run_times": {"this_property": ["HSE06 single point (10 atoms, 4×4×4 k-mesh, spin-polarised): 27 s on 16 vCPUs (AMD EPYC).", "r²SCAN+U single point with independent-particle optics, 2 runs (10 atoms, 7×7×7 k-mesh, spin-polarised): 13 s (1 k-point for the optics, 25 empty bands) and 99 s (39 empty bands) on 16 vCPUs (AMD EPYC).", "Together these used 37 vCPU-minutes."]}}